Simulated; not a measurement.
{"formula": "SnIrS", "space_group": "P2_1/c", "property": "Mössbauer parameters", "of": {"nucleus": "119Sn"}, "method": {"name": "r²SCAN", "program": "our DFT code", "known_error": "In our tests its isomer shifts missed 27 measured ones by 0.12 mm/s on average, and its splittings were typically a quarter off, and too large for tin(II)."}, "notes": ["The parameters are for atoms at rest. Velocities are for the γ ray of 23.87 keV. The splitting has the sign of eQVzz, for the excited level's tabulated quadrupole moment Q of −132 mb (Stone, IAEA, INDC(NDS)-0833, 2021).", "The isomer shift is against CaSnO₃ or SnO₂, from the density at the nucleus by a straight line that is fitted to the measured shifts of 27 sites. How well it ranks similar crystals hasn't been tested.", "Spin–orbit coupling is left out, which can move the gradients at and beside Sn and Ir. In our tests it moved some heavy elements' by next to nothing, and Bi's in Bi₂Se₃ by over half."], "caution": "The crystal's structure or ground state is in some doubt; see the notes after the results.", "values": {"sites": {"Sn": {"isomer_shift_mm_per_s": 1.99, "quadrupole_splitting_mm_per_s": 2.73, "Vzz_1e21_V_per_m2": -32.7, "asymmetry": 0.2, "Vzz_axis": "at 22° to its shortest bond (to Ir)"}}}, "structure": {"cell": {"a": 6.211, "b": 6.248, "c": 6.449, "beta": 114.25}, "sites": [["Sn", "4e", 0.1676, 0.1368, 0.3192], ["Ir", "4e", 0.2527, 0.5135, 0.2148], ["S", "4e", 0.3457, 0.6226, 0.6179]], "relaxed_in": "r²SCAN", "starting_structure": "a guess, made by putting other elements into a known structure and scaling its cell"}, "ground_state": {"method": "r²SCAN", "program": "our DFT code", "energy_above_hull_meV_per_atom": 110, "magnetic_order": "none"}, "repeats": [{"of": "a Mössbauer calculation", "report": ["Mössbauer parameters of ¹¹⁹Sn, by VASP in r²SCAN, for the crystal at rest and without moments. Every atom is held where it was in our DFT code's calculation of the quadrupole splitting.", "Sn: quadrupole splitting +2.67 mm/s, from Vzz = −32.0 at 22° to its shortest bond (to Ir) and η = 0.22.", "Vzz is in 10²¹ V/m², and the splitting is for Q = −132 mb.", "Spin–orbit coupling is left out, which can move the gradients at and beside Sn and Ir.", "By ABINIT in r²SCAN, with every atom held where it was in our DFT code's calculation, the isomer shift of ¹¹⁹Sn is +2.00 mm/s at Sn. ABINIT freezes the core electrons, so it has a straight-line calibration of its own, which misses 27 measured sites by 0.12 mm/s on average.", "ABINIT's shift is for our DFT code's structure, and comes from a line of its own, fitted to nearly the same measured crystals. The number of sites follows from the structure, which the repeat holds, so it isn't checked."]}], "notes_on_the_results": {"notes": ["By Löwdin's projections, Sn's valence shell holds 1.47 s and 2.35 p electrons, of which the p orbital along the axis of Vzz holds 0.98 electrons, and the two across it 0.69 each on average. These counts move charge from anions to cations, so they compare only between sites with like neighbours, and to about 0.03 electron. In our tests such counts followed large changes of a gradient, but not always those of about 10%. In a few test crystals an s electron was worth about +3.6 mm/s of shift, and a p electron −0.4.", "The remaining notes are on the crystal's structure and ground state.", "The crystal lies 110 meV per atom above another structure of this formula, one from our own calculations in space group P2_1/c too but with its atoms arranged differently.", "In r²SCAN, a gap as narrow as this crystal's is often half the real one, or less."]}, "run_times": {"this_property": ["Our DFT code, r²SCAN single point with electric field gradients (12 atoms, 180 k-points): 20 s on 4 vCPUs (AMD EPYC).", "Our DFT code, r²SCAN single point (12 atoms, 180 k-points): 30 s on 4 vCPUs (AMD EPYC).", "Together these used 3.3 vCPU-minutes."]}}